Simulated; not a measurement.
{"formula": "Rb3Li2NpCl9", "space_group": "P-3m1", "property": "Mössbauer parameters", "of": {"nucleus": "237Np"}, "method": {"name": "r²SCAN", "program": "dft", "known_error": "In our tests its isomer shifts missed 6 measured ones by 6 mm/s on average, of a range of 92."}, "notes": ["The parameters are for atoms at rest. They are calculated with harder PAW data than usual. Velocities are for the γ ray of 59.54 keV. They are calculated without the U, on the structure and in the magnetic order that r²SCAN+U gave. The coupling is eQVzz, for the ground level's tabulated quadrupole moment Q of +3886 mb (Stone, IAEA, INDC(NDS)-0833, 2021).", "The isomer shift is against NpAl₂, from the density at the nucleus by a straight line that is fitted to the measured shifts of 6 sites. So few sites, of which only one is in a metal, make the known error itself unsure. The one of Np(VI) was missed by 16 mm/s when it was left out of the fit. We haven't compared this nucleus's calculated couplings with measured ones.", "Spin–orbit coupling is left out, which can move the gradients at and beside Np. In our tests it moved some heavy elements' by next to nothing, and Bi's in Bi₂Se₃ by over half.", "The gradients are those of the magnetic state, whose order, uneven filling of the orbitals or slight distortion can give a site a gradient or an asymmetry that the structure's symmetry forbids.", "The remaining notes are on the crystal's structure and ground state.", "The ground state's moments on neptunium are the spins alone, without the orbital moments that spin–orbit coupling brings. The real moments on neptunium, and their order, may be quite different, or they may vanish.", "r²SCAN+U can choose the wrong magnetic order, or give one to a crystal that really has none."], "caution": "The crystal's structure or ground state is in some doubt; see the notes after the results.", "structure": {"cell": {"a": 7.288, "c": 9.199}, "sites": [["Rb", "1a", 0, 0, 0], ["Rb", "2d", "1/3", "2/3", 0.286], ["Li", "2d", "1/3", "2/3", 0.8888], ["Np", "1b", 0, 0, 0.5], ["Cl", "3e", 0.5, 0, 0], ["Cl", "6i", 0.1678, 0.8322, 0.6647]], "relaxed_in": "r²SCAN+U (U = 1 eV on Np)", "starting_structure": "a calculated one from the Alexandria database"}, "values": {"sites": {"Np": {"isomer_shift_mm_per_s": -5, "quadrupole_coupling_mm_per_s": null}}}, "ground_state": {"method": "r²SCAN+U", "program": "dft", "energy_above_hull_meV_per_atom": 19, "magnetic_order": "ferromagnetic", "kind_of_order_is_decided_in_this_method": false}, "notes_on_the_results": {"notes": ["At Np the calculation gives a quadrupole coupling eQVzz of −4.75 mm/s, from Vzz = −2.43 along c and η = 0, with Vzz in 10²¹ V/m².", "No quadrupole coupling is given as a value, since the f shell may be partly filled, and this calculation can't be relied on for which of its orbitals are filled.", "No hyperfine field is given, since at Np it usually comes mostly from the 5f electrons' orbital moment, which needs spin–orbit coupling.", "The remaining notes are on the crystal's structure and ground state.", "The magnetic order is undecided, since the lowest states are too close to rank with confidence. The spins lie 7.3 Å or more apart and hardly couple, so they would be paramagnetic at all but the lowest temperatures.", "The gap depends on the order: in r²SCAN+U and on the same k-points, another state, with opposed spins and no net moment, has a gap that is 0.05 eV wider.", "The electrons with a U may settle in several states, and this is the lowest that a search found in this cell."]}, "run_times": {"this_property": ["r²SCAN single point (15 atoms, 36 k-points, spin-polarised): 65 s on 4 vCPUs (Intel Xeon).", "r²SCAN single point (15 atoms, 100 k-points, spin-polarised): 18 s on 16 vCPUs (AMD EPYC).", "r²SCAN single point with electric field gradients (15 atoms, 100 k-points, spin-polarised, 800 eV cutoff): 73 s on 16 vCPUs (Intel Xeon).", "Together these used 29 vCPU-minutes."]}}